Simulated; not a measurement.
{"step": "H2O2* → 2 OH*", "covered_by": "PF3*, 3 in the cell, or 2.9 a nm²", "face": "Ir(111)", "about": "Part of a network of reactions for the thermal atomic layer deposition of Ir on itself. The slab was cut from the crystal at rev-vdW-DF2's lattice (a = 3.859 Å), and is 11.1 Å thick, with its lowest 67% of atoms held. In rev-vdW-DF2's tests of this slab with Cl, CO and an adatom, a finer k-mesh than the energies' moved an energy of adsorption by up to 0.02 eV (1.0%), a wider cell (where the site was the same) by 0.05 eV (2.3%), and more held layers by 0.06 eV (2.9%), where the percentages are of those energies' mean size.", "method": "Plane-wave PAW DFT in our DFT code. rev-vdW-DF2 made the structures and vibrations, from starts that learned potentials proposed, and r²SCAN+rVV10, optB88-vdW and RPBE are single points on those structures. optB88-vdW is close kin to rev-vdW-DF2, so their agreement shows little. RPBE has no dispersion, so it binds large fragments too weakly, to the slab and to each other. A star marks what is adsorbed. Energies are electronic, with no zero-point energy unless they say so. PET-MAD ran with D3 dispersion. The slab is Ir96, with its lowest 64 atoms held, in a cell of 1.03 nm² by 27.5 Å, with a dipole correction. Its k-mesh is 2×2 shifted for structures and 3×3 shifted for energies, which are extrapolated from a Gaussian smearing of 0.2 eV. Each energy had a search for lower electronic states. rev-vdW-DF2's also tested for a magnet, and the other methods have spin only where it found one. In a bond or a structure the slab's atoms are marked (s) and the layer's (l), and z is from the slab's highest atom under the layer alone. Atoms count as bonded within 1.22 times the sum of their covalent radii plus 0.1 Å, and hollows of different stacking aren't told apart. Wavenumbers are with the slab held still, so by the reduced mass the stretch of a bond to one of its atoms is too low, by up to about half where that atom is much the lighter. The layer is held still too, so the stretch of a heavy atom's bond to one of its light atoms can be several times too low. The layer's copies are spectators, and whatever the equation names is added to them. Every structure has that same count, which stay whole on the slab but are arranged anew, and its energy is taken against the layer alone, as its own search arranged it, which needn't be the lowest way. What is added can squeeze the spectators into the rest of a small cell, which can cost more than on a wide face at this coverage. Only a metal atom that is added, bare or in a complex, may bond to spectators, and not if one of its ligands is their like. Any other bond to one counts as another species, and so as another step. Whether such a layer would form, or last at a process's temperature, isn't tested here. Each reactant and product is at its lowest found, in a cell of its own with the whole layer.", "the_layer_alone_in_rev-vdW-DF2": {"copies_by_their_bonds": {"P to 1 Ir": 3}}, "search": "The learned potential PET-MAD began 18 scans and 40 guesses with the bonds half made, tried tops in 112 further arrangements of the spectators, and refined the lowest. DFT tried 3 of its lowest paths, and a lower one may exist. Moves between sites, of the spectators too, are taken to be faster than the step.", "known_errors": ["Against 15 barriers of small molecules on Ru, Rh, Ir and NiAl, derived from measurements (three are those of functionals that match molecular beams, one of them RPBE), the mean absolute error was 0.41 eV (46% of the mean size) in rev-vdW-DF2, 0.50 (55%) in r²SCAN+rVV10, 0.35 (39%) in optB88-vdW and 0.16 (18%) in RPBE. On average rev-vdW-DF2 put the 7 from the gas 0.56 eV (77%) too low, the 5 splittings on the surface 0.29 eV (31%) too low and the 3 recombinations 0.28 eV (22%) too high. In rev-vdW-DF2, 29 differences between them of over 0.2 eV (0.87 on average) were 58% off, and 86% had the right sign. So rev-vdW-DF2 missed our pass mark (0.2 eV and 25%, with differences under 50% off and 85% right in sign). RPBE met it. Trends between faces are barely tested. No measured case had a halogen, a precursor or a large ligand, or was on Mo or a silicide.", "That check is of clean faces. Among spectators only two values were checked, water's binding among O on Ru and CO's barrier to burning among O on Rh (with 0.44 of a layer, against the measured 0.5), and the mean absolute error was 0.18 eV (20% of the mean size) in rev-vdW-DF2, 0.33 (37%) in r²SCAN+rVV10, 0.18 (21%) in optB88-vdW and 0.27 (30%) in RPBE. These are too few for a pass.", "A lower arrangement may exist. A fragment that is no step's reactant has seldom had such a start.", "Of 161 random states and tops on covered faces, a search twice as long from another seed found one lower by over 0.1 eV for 29 (18%), by 1.12 eV at most, and only a higher one for 25. It found one for 1 of the 2 that had none.", "In 14 random cases with no spin in the narrower cells, VASP's r²SCAN+rVV10 gave the saddles' heights over their two ends within 0.008 eV of this program's on average (1.0% of their mean size), and 0.04 eV at worst."], "outcome": "The top is a saddle that was converged on DFT's forces, with a negative curvature along its mode. DFT relaxations from its two sides gave the structures before and after it. Those could stop at 0.05 eV/Å, so either may be a shelf and no true minimum.", "top_above_the_reactants_eV": {"covered": {"rev-vdW-DF2": 0.06, "r²SCAN+rVV10": 0.12, "optB88-vdW": 0.03, "RPBE": 0.08, "range": "0.09 eV, of values near zero (0.09 eV without RPBE)"}, "clean": {"rev-vdW-DF2": 0.07, "r²SCAN+rVV10": 0.11, "optB88-vdW": 0.07, "RPBE": 0.14}}, "top_above_the_free_molecule_eV": {"covered": {"rev-vdW-DF2": -0.64, "r²SCAN+rVV10": -0.74, "optB88-vdW": -0.7, "RPBE": 0.04, "range": "0.78 eV, 147% of their mean size (0.10 eV without RPBE)", "signs": "differ, but only by RPBE's"}, "clean": {"rev-vdW-DF2": -0.59, "r²SCAN+rVV10": -0.73, "optB88-vdW": -0.6, "RPBE": 0.07}}, "top_above_the_products_eV": {"covered": {"rev-vdW-DF2": 2.39, "r²SCAN+rVV10": 2.75, "optB88-vdW": 2.36, "RPBE": 1.96, "range": "0.79 eV, 33% of their mean size (0.39 eV without RPBE)"}, "clean": {"rev-vdW-DF2": 2.45, "r²SCAN+rVV10": 2.7, "optB88-vdW": 2.44, "RPBE": 2.22}}, "reaction_energy_eV": {"covered": {"rev-vdW-DF2": -2.33, "r²SCAN+rVV10": -2.63, "optB88-vdW": -2.33, "RPBE": -1.88, "range": "0.75 eV, 33% of their mean size (0.30 eV without RPBE)", "signs": "agree"}, "clean": {"rev-vdW-DF2": -2.38, "r²SCAN+rVV10": -2.59, "optB88-vdW": -2.38, "RPBE": -2.07}}, "rise_of_the_top_from_the_clean_face_eV": {"rev-vdW-DF2": -0.05, "r²SCAN+rVV10": 0.0, "optB88-vdW": -0.1, "RPBE": -0.03, "range": "0.10 eV, of values near zero (0.10 eV without RPBE)", "signs": "too near zero to tell"}, "rates": {"about": "By transition-state theory, at kT/h over the highest in free energy of the top and the two sides, with no tunnelling, diffusion or count of equivalent paths. Where two fragments meet, a constant is per site, and is to be multiplied by both coverages. The adsorbate's atoms vibrate harmonically on a rigid slab, with imaginary modes and those under 50 cm⁻¹ raised to that, which understates the entropy of what is loosely bound. They leave out the layer's own vibrations and the entropy of its arrangements.", "°C": [200, 300, 400], "forward": {"rev-vdW-DF2_zero_point_change_to_the_top_eV": -0.03, "rev-vdW-DF2_prefactor_over_the_top_at_300_°C_per_s": "6.3e+12", "log10_rate_constant_per_s": {"rev-vdW-DF2": [12.5, 12.6, 12.7], "r²SCAN+rVV10": [11.8, 12.0, 12.2], "optB88-vdW": [12.8, 12.8, 12.9], "RPBE": [12.2, 12.4, 12.5], "range": [1.0, 0.8, 0.7], "range_without_RPBE": [1.0, 0.8, 0.7]}}, "backward": {"rev-vdW-DF2_zero_point_change_to_the_top_eV": -0.04, "rev-vdW-DF2_prefactor_over_the_top_at_300_°C_per_s": "1.3e+14", "log10_rate_constant_per_s": {"rev-vdW-DF2": [-10.9, -6.5, -3.4], "r²SCAN+rVV10": [-14.8, -9.7, -6.1], "optB88-vdW": [-10.6, -6.2, -3.1], "RPBE": [-6.4, -2.7, -0.1], "range": [8.4, 7.0, 6.0], "range_without_RPBE": [4.2, 3.5, 3.0]}}, "from_the_gas": {"about": "Of an ideal gas that is trapped at every collision, and then either leaves or takes this step, on 15 sites a nm². It assumes a free way to where the path begins, which may be a ready hole in the layer, so the real chance may be orders of magnitude lower.", "collisions_per_site_and_s_at_10_Pa": [14000.0, 13000.0, 12000.0], "log10_chance_per_collision_if_the_way_in_is_free": {"rev-vdW-DF2": [0.0, 0.0, 0.0], "r²SCAN+rVV10": [0.0, 0.0, 0.0], "optB88-vdW": [0.0, 0.0, 0.0], "RPBE": [-3.6, -3.4, -3.2], "range": [3.6, 3.4, 3.2], "range_without_RPBE": [0.0, 0.0, 0.0]}}}, "in_rev-vdW-DF2": {"apart": {"H2O2*": "O to 1 Ir", "OH*": "O to 2 Ir"}, "along_the_path": {"before": {"eV_against_the_top_on_the_structures_mesh": -0.02, "parting_O1–O3_Å": 1.51, "bonded": "O to 1 Ir"}, "top": {"eV_against_the_top_on_the_structures_mesh": 0.0, "parting_O1–O3_Å": 1.62, "bonded": "O to 1 Ir"}, "after": {"eV_against_the_top_on_the_structures_mesh": -2.47, "parting_O1–O3_Å": 2.62, "bonded": "O to 1 Ir (×2)"}}, "at_the_top": {"bonds_to_the_slab_Å": {"O3–Ir(s)": [2.1]}, "own_bonds_Å": {"O1–H2": 0.98, "O1–O3": 1.62, "O3–H4": 0.99}, "bader_charge_e": -0.06, "bader_charges_e": {"O1": -0.59, "H2": 0.56, "O3": -0.62, "H4": 0.59}, "work_function_eV": {"the_layer_alone": 5.55, "with_it": 5.32}, "wavenumbers_cm-1": "282i 63 74 122 193 266 403 646 1027 1212 3498 3563", "to_the_nearest_spectators_Å": ["H4–F(l) 2.43", "H2–F(l) 2.50", "O1–P(l) 3.96"], "structure_Å": "O1 0.00 0.00 2.62; H2 0.86 -0.45 2.76; O3 0.62 1.34 1.94; H4 -0.11 1.94 2.22; Ir(s) 0.65 1.36 -0.16; F(l) -2.26 2.86 2.89; F(l) 3.35 -0.67 2.90; P(l) -2.06 -3.35 2.15"}}, "doubts": ["The barrier to getting through the layer from the gas has no estimate here, and may be what limits this step."], "run_times": ["a search for a fragment's layers with the learned potential PET-MAD (128 atoms): 2,328 s on 16 vCPUs (AMD EPYC).", "anneals by molecular dynamics, and relaxations with a learned potential, and not DFT (108 atoms): 124 s on one shared H100.", "relaxations with a learned potential, and not DFT (108 atoms): 2 s on one shared H100.", "rev-vdW-DF2 relaxation of a slab in our DFT code, 5 runs (108 atoms): 72 to 129 s each on 16 vCPUs (AMD EPYC, Intel Xeon).", "rev-vdW-DF2 single point on a slab in our DFT code, with a search for lower electronic states, 3 runs (108 to 112 atoms): 36 to 638 s each on 16 vCPUs (AMD EPYC).", "a search for a fragment's poses with the learned potential PET-MAD (100 atoms): 318 s on 16 vCPUs (AMD EPYC).", "a search for a step's saddles with the learned potential PET-MAD, 2 runs (100 to 112 atoms): 2,059 to 3,202 s each on 16 vCPUs (AMD EPYC).", "a search for a fragment's poses among spectators with the learned potential PET-MAD (112 atoms): 776 s on 16 vCPUs (Intel Xeon).", "rev-vdW-DF2 search for a saddle and its ends in our DFT code, with the learned potential PET-MAD choosing the steps (112 atoms): 1,984 s on 16 vCPUs (Intel Xeon).", "r²SCAN+rVV10 single point on a slab in our DFT code, with a search for lower electronic states, 2 runs (108 to 112 atoms): 253 to 267 s each on 16 vCPUs (AMD EPYC).", "optB88-vdW single point on a slab in our DFT code, with a search for lower electronic states, 2 runs (108 to 112 atoms): 64 to 231 s each on 16 vCPUs (AMD EPYC, Intel Xeon).", "RPBE single point on a slab in our DFT code, with a search for lower electronic states, 2 runs (108 to 112 atoms): 71 to 73 s each on 16 vCPUs (AMD EPYC).", "rev-vdW-DF2 force constants of an adsorbate by finite differences in our DFT code (112 atoms): 1,079 s on 16 vCPUs (Intel Xeon)."]}